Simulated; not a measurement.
{"formula": "Tl2SnS3", "space_group": "C2/m", "property": "the gap and the moments in a hybrid functional", "method": {"name": "a hybrid functional, starting from the crystal as relaxed in r²SCAN+rVV10", "program": "dft", "settings": {"hybrid": "B3LYP"}, "run_in": "B3LYP", "as_run": ["The DFT code calculated the crystal as relaxed in r²SCAN+rVV10, with no atom moved, in B3LYP, which has 20% exact exchange at every range, with parameters fitted to molecules."], "in_general": "Bands and any moments are made self-consistent in the hybrid from the ground state's magnetic order, with atoms held and without spin–orbit coupling. The less a crystal screens, the more exact exchange it needs. In our tests against 125 nonmagnetic solids' measured gaps, HSE06 was mostly nearer where PBE0 gave under 5 eV, which averaged 0.5 too wide. PBE0 was nearer above. Beyond 6.5 eV both fell short. The DFT code gives the levels and the moments, and our own scripts find the band edges among them.", "caveats": ["Spin–orbit coupling, which is left out, may narrow this gap. In our tests on 202 insulators with thallium, pooled over methods from PBE and r²SCAN to hybrids and G₀W₀, it took 0.15 eV off the gap in the median, and up to 1.0."]}, "notes": ["The DFT code calculated the crystal as relaxed in r²SCAN+rVV10, with no atom moved, in B3LYP, which has 20% exact exchange at every range, with parameters fitted to molecules."], "structure": {"cell": {"a": 22.97, "b": 3.851, "c": 7.376, "beta": 93.69}, "sites": [["Tl", "4i", 0.0076, 0, 0.2535], ["Tl", "4i", 0.1614, 0, 0.7854], ["Sn", "4i", 0.3496, 0, 0.7224], ["S", "4i", 0.2172, 0, 0.2815], ["S", "4i", 0.4099, 0, 0.4742], ["S", "4i", 0.4139, 0, 0.9874]], "relaxed_in": "r²SCAN+rVV10", "starting_structure": "a measured one from the Crystallography Open Database"}, "values": {"band_gap_by_B3LYP_in_eV": 1.88}, "notes_on_the_results": {"notes": ["Band gap (B3LYP): 1.88 eV, indirect, from Γ to the zone-boundary point k = (0.5, 0.5, 0). The least direct gap is 1.89 eV, at Γ. Spin–orbit coupling, which is left out, may narrow this gap. In our tests on 202 insulators with thallium, pooled over methods from PBE and r²SCAN to hybrids and G₀W₀, it took 0.15 eV off the gap in the median, and up to 1.0. r²SCAN+rVV10's own gap is 1.07 eV, and its least direct gap is 1.11 eV. Here k is in the reciprocal axes of the conventional cell."]}, "run_times": {"this_calculation": ["B3LYP single point with band energies (12 atoms, 64 k-points, bands at 4 k-points): 3.1 min on 16 vCPUs (Intel Xeon)."]}}